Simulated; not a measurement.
{"formula": "Ca2CeNbN4", "space_group": "P2/m", "property": "relaxed structure and formation energy", "method": {"name": "r²SCAN", "program": "dft", "known_error": "On compounds other than oxides and halides in our tests, it missed measured formation enthalpies by 0.06 eV per atom and volumes by 1.6% on average. Its competing phases and elements may have used any of our builds. Put on one zero, their energies agreed within 0.13 meV per atom in nine of ten, but about one magnetic run in fifty ended in another state."}, "notes": ["A learned potential took the relaxation's first steps, and DFT finished it. No distortion of lower symmetry was looked for, except any that an order of spins or orbitals brings, so the crystal may be unstable against one.", "The hull is built from a list of measured and predicted phases of these elements, in the same method. Most of those were relaxed by a learned potential and then loosely by DFT, which in a few left the potential's cell as it was.", "In our tests the cohesive energies of 22 transition metals missed by 0.4 eV per atom on average, and a compound carries its elements' errors in proportion.", "The states at the Fermi level are averaged over about 0.1 eV.", "A label such as Ca1 counts that element's sites, in the structure's order.", "Through its 6 N, Ca1 shares edges with 6 Ca, 4 Ce and 2 Nb, and corners with 6 Nb. Through its 6 N, Ca2 shares edges with 6 Ca, 2 Ce and 4 Nb, and corners with 6 Ce. Through its 6 N, Ce shares edges with 6 Ca, 2 Ce and 4 Nb, and corners with 6 Ca. Through its 6 N, Nb shares edges with 6 Ca, 4 Ce and 2 Nb, and corners with 6 Ca.", "The formation energy is relative to fcc Ca, fcc Ce, bcc Nb and N₂ molecules.", "Our list of phases has no other structure of this formula, so none was compared.", "r²SCAN leaves the 4f electron of trivalent Ce at the Fermi level, which can make an insulator a metal. A partly filled 4f shell has several states in r²SCAN, and a calculation can end in one that is up to 0.1 eV per atom above the lowest.", "This is the lowest state found from 11 collinear starts."], "structure": {"cell": {"a": 5.876, "b": 3.354, "c": 5.896, "beta": 108.77}, "sites": [["Ca", "1a", 0, 0, 0], ["Ca", "1e", 0.5, 0.5, 0], ["Ce", "1f", 0, 0.5, 0.5], ["Nb", "1g", 0.5, 0, 0.5], ["N", "2m", 0.2691, 0, 0.7163], ["N", "2n", 0.2763, 0.5, 0.2846]], "relaxed_in": "r²SCAN", "before_relaxation": {"source": "a calculated one from the Alexandria database", "space_group": "P2/m", "cell": {"a": 5.904, "b": 3.373, "c": 5.932, "beta": 108.84}, "sites": [["Ca", "1a", 0, 0, 0], ["Ca", "1e", 0.5, 0.5, 0], ["Ce", "1f", 0, 0.5, 0.5], ["Nb", "1g", 0.5, 0, 0.5], ["N", "2m", 0.2665, 0, 0.7163], ["N", "2n", 0.2751, 0.5, 0.2836]]}}, "values": {"formation_energy_eV_per_atom": -1.414, "energy_above_hull_meV_per_atom": 71, "cohesive_energy_eV_per_atom": 5.63, "band_gap_eV": 0.0, "states_at_fermi_level_per_eV_per_atom": 0.41, "unenhanced_sommerfeld_coefficient_mJ_per_K2_per_mol_of_atoms": 0.96, "density_g_per_cm3": 5.57, "volume_Å3_per_atom": 13.75, "magnetic_order": "none", "dimensions_of_bonding": 3, "is_polar": false, "nearest_neighbours_Å": {"Nb–N": 2.14, "Ce–N": 2.36, "Ca–N": 2.44}, "neighbours": {"Ca1": "6 N (4 at 2.55 and 2 at 2.65 Å) [CaN₆ octahedron, angles 82 to 98°]", "Ca2": "6 N (2 at 2.44 and 4 at 2.45 Å) [CaN₆ octahedron, angles 80 to 100°]", "Ce": "6 N (2 at 2.36 and 4 at 2.38 Å), 2 Ce at 3.35 Å, 4 Nb at 3.38 Å and 6 Ca (4 at 3.39 and 2 at 3.43 Å) [CeN₆ octahedron, angles 80 to 100°]", "Nb": "6 N (2 at 2.14 and 4 at 2.25 Å), 2 Nb at 3.35 Å, 4 Ce at 3.38 Å and 6 Ca (4 at 3.39 and 2 at 3.43 Å) [NbN₆ octahedron, angles 84 to 96°]", "N1": "1 Nb at 2.14 Å, 2 Ce at 2.38 Å and 3 Ca (2 at 2.45 and 1 at 2.65 Å)", "N2": "2 Nb at 2.25 Å, 1 Ce at 2.36 Å and 3 Ca (1 at 2.44 and 2 at 2.55 Å)"}, "shortest_distances_of_other_pairs_Å": {"Ca–Ca": 3.35}, "lowest_mixture_of_other_formulas": [{"formula": "Ca2NbN3", "space_group": "Cmc2_1", "share_of_atoms": 0.75, "formation_energy_eV_per_atom": -1.413, "structure_is_from": "our own calculations"}, {"formula": "CeN", "space_group": "Fm-3m", "share_of_atoms": 0.25, "formation_energy_eV_per_atom": -1.7, "structure_is_from": "the Materials Project"}], "energy_above_that_mixture_meV_per_atom": 71}, "run_times": {"relaxation_and_ground_state": ["The learned potential PET-MAD, first guess at the structure, which DFT may not use (8 atoms): 12 s on 4 vCPUs (AMD EPYC).", "r²SCAN single point, 8 runs (8 atoms): from 12 s (80 k-points, spin-polarised) to 24 s (300 k-points, spin-polarised, light settings) on 4 vCPUs (Intel Xeon), summing to 2.1 min.", "r²SCAN single point, 12 runs: from 5 s (8 atoms, 864 k-points) to 50 s (16 atoms, 144 k-points, spin-polarised, light settings) on 16 vCPUs, summing to 4.5 min.", "r²SCAN relaxation, 4 runs: from 6 s (8 atoms, 336 k-points, 5 steps) to 43 s (16 atoms, 432 k-points, 4 steps) on 16 vCPUs, summing to 82 s.", "r²SCAN single point with band energies (8 atoms, 384 k-points, bands at 514 k-points): 6 s on 16 vCPUs (AMD EPYC).", "Together these used 1.7 vCPU-hours."]}}